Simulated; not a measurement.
{"formula": "BaPrMn2O6", "space_group": "P4/mmm", "property": "relaxed structure and formation energy", "method": {"name": "r²SCAN+U (U = 1.7 eV on Mn)", "program": "our DFT code", "known_error": "On oxides and halides with a U in our tests, it missed measured formation enthalpies by 0.03 eV per atom and volumes by 1% on average. Its competing phases and elements may have used one too. Put on one zero, their energies agreed within 0.13 meV per atom in nine of ten, but about one magnetic run in fifty ended in another state."}, "notes": ["A learned potential took the relaxation's first steps, and DFT finished it. No distortion of lower symmetry was looked for, except any that an order of spins or orbitals brings, so the crystal may be unstable against one.", "The hull is built from a list of measured and predicted phases of these elements, in the same method. Most of those were relaxed by a learned potential and then loosely by DFT, which in a few left the potential's cell as it was.", "The energies of the metals with a U, and of O₂, F₂ and Cl₂, each have a shift that is fitted to measured formation enthalpies.", "The states at the Fermi level are averaged over about 0.1 eV.", "A label such as O1 counts that element's sites, in the structure's order.", "The formation energy is relative to bcc Ba, double hcp Pr, Mn's fitted energy and O₂'s fitted energy.", "Our list of phases has no other structure of this formula, so none was compared.", "Pr is calculated as trivalent, with its 4f electrons held in the core, so their moment and levels are left out. Its PAW file is pslibrary's, regenerated with an added f projector that was set by agreement with VASP.", "Holding 4f in the core leaves false steps in formation energy from one lanthanide to the next. In our tests against measurement, and relative to La₂O₃, the sesquioxides in plain r²SCAN are bound too weakly by 0.4 eV for each Pr, 0.25 for Nd and 0.1 for Sm, and too strongly by up to 0.1 for Tb to Er and 0.2 for Tm. Gd's and Lu's, with 4f in the valence, are 0.15 and 0.2 too weak on that scale. The steps are smaller in alloys. The energy above the hull mostly cancels these steps. A frozen 4f shell overstates the lanthanides' contraction. In our r²SCAN tests against measured cells, insulators' volumes were typically 2% too large with Pr or Nd and 1 to 2% too small with Dy to Tm, against 0.5% too large with Y, La or Lu.", "r²SCAN+U can choose the wrong magnetic order, or give one to a crystal that really has none."], "caution": "Some of these results are doubtful; see the notes after them.", "structure": {"cell": {"a": 3.903, "c": 7.797}, "sites": [["Ba", "1a", 0, 0, 0], ["Pr", "1b", 0, 0, 0.5], ["Mn", "2h", 0.5, 0.5, 0.2528], ["O", "1c", 0.5, 0.5, 0], ["O", "1d", 0.5, 0.5, 0.5], ["O", "4i", 0, 0.5, 0.2712]], "relaxed_in": "r²SCAN+U (U = 1.7 eV on Mn)", "before_relaxation": {"source": "a calculated one from the Materials Project", "space_group": "P4/mmm", "cell": {"a": 3.954, "c": 7.913}, "sites": [["Ba", "1a", 0, 0, 0], ["Pr", "1b", 0, 0, 0.5], ["Mn", "2h", 0.5, 0.5, 0.2527], ["O", "1c", 0.5, 0.5, 0], ["O", "1d", 0.5, 0.5, 0.5], ["O", "4i", 0, 0.5, 0.2735]]}}, "values": {"formation_energy_eV_per_atom": -2.74, "energy_above_hull_meV_per_atom": 1, "band_gap_eV": 0.0, "states_at_fermi_level_per_eV_per_atom": 0.09, "unenhanced_sommerfeld_coefficient_mJ_per_K2_per_mol_of_atoms": 0.22, "density_g_per_cm3": 6.77, "volume_Å3_per_atom": 11.88, "magnetic_order_without_4f_moments": "ferromagnetic", "kind_of_order_is_decided_in_this_method": true, "net_moment_without_4f_moments_μB_per_formula_unit": 7.0, "dimensions_of_bonding": 3, "is_polar": false, "nearest_neighbours_Å": {"Mn–O": 1.93, "Pr–O": 2.64, "Ba–O": 2.76}, "neighbours": {"Ba": "12 O (4 at 2.76 and 8 at 2.88 Å) [BaO₁₂ cuboctahedron]", "Pr": "12 O (8 at 2.64 and 4 at 2.76 Å) [PrO₁₂ cuboctahedron]", "Mn": "6 O (1 at 1.93, 4 at 1.96 and 1 at 1.97 Å) [MnO₆ octahedron, angles 86 to 94°]", "O1": "2 Mn at 1.97 Å (180° apart) and 4 Ba at 2.76 Å", "O2": "2 Mn at 1.93 Å (180° apart) and 4 Pr at 2.76 Å", "O3": "2 Mn at 1.96 Å (172° apart), 2 Pr at 2.64 Å and 2 Ba at 2.88 Å"}, "shortest_distances_of_other_pairs_Å": {"Pr–Mn": 3.37, "Ba–Mn": 3.39, "Mn–Mn": 3.86, "Ba–Pr": 3.9, "Ba–Ba": 3.9, "Pr–Pr": 3.9}, "lowest_mixture_of_other_formulas": [{"formula": "BaMnO3", "space_group": "P6_3mc", "share_of_atoms": 0.5, "formation_energy_eV_per_atom": -2.539, "structure_is_from": "the Materials Project"}, {"formula": "PrMnO3", "space_group": "Pnma", "share_of_atoms": 0.5, "formation_energy_eV_per_atom": -2.944, "structure_is_from": "the Materials Project"}], "energy_above_that_mixture_meV_per_atom": 1}, "notes_on_the_results": {"notes": ["The relaxed crystal is itself among the listed phases, one from the Materials Project, and the Materials Project or the COD lists a sample in its space group.", "The Mn ions lie on a symmetry axis and, by a rough count from the net moment, may have their d level partly filled, and no run started from a Jahn–Teller distortion that alternates from ion to ion. So r²SCAN+U could have missed a gap that needs such a distortion, or an order of the orbitals or charges.", "Occupations of the d shells' natural orbitals, out of 1 for each spin, with U = 1.7 eV on Mn: Mn, majority 1.00, 0.99 × 2, 0.65, 0.64 and minority 0.23 × 2, 0.10 × 3.", "The electrons with a U may settle in several states, and this is the lowest that a search found in this cell.", "The crystal comes out as a metal with its U, which suits insulators: a U favours moments, and an order of charges or orbitals that would open a gap can be missed."]}, "run_times": {"relaxation_and_ground_state": ["Our DFT code, r²SCAN+U single point, 22 runs (spin-polarised): from 9 s (10 atoms, 75 k-points, light settings) to 42 s (20 atoms, 144 k-points, light settings) on 4 vCPUs (AMD EPYC), summing to 7.7 min.", "Our DFT code, r²SCAN+U single point, 7 runs (spin-polarised): from 13 s (20 atoms, 144 k-points, light settings) to 24 s (20 atoms, 392 k-points) on 16 vCPUs (AMD EPYC), summing to 1.8 min.", "Our DFT code, r²SCAN+U search for the lowest filling of the orbitals, 2 runs (10 atoms, 18 k-points, spin-polarised, light settings): 11 to 23 s each on 4 vCPUs (AMD EPYC).", "Our DFT code, r²SCAN+U relaxation, 5 runs (spin-polarised): from 11 s (10 atoms, 294 k-points, 5 steps) to 32 s (20 atoms, 392 k-points, 4 steps) on 16 vCPUs (AMD EPYC), summing to 99 s.", "Our DFT code, r²SCAN+U single point with band energies, 2 runs (10 atoms, 810 k-points, spin-polarised): 11 s (bands at 10 k-points) and 24 s (bands at 175 k-points) on 16 vCPUs (AMD EPYC).", "Together these used 98 vCPU-minutes."]}}